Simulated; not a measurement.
{"formula": "SrNi2Rh3", "space_group": "P6/mmm", "property": "surface energy and work function", "of": {"face": "(1 0 -1 1)", "termination": "half a plane of Rh, with Ni at 0.50 Å beneath it as cut"}, "method": {"name": "r²SCAN on a slab", "program": "dft", "known_error": "In our r²SCAN tests on four faces of Fe and Ni, work functions were 0.25 to 1.0 eV too low, and Fe's mean surface energy matched measurement; other magnets' are untested."}, "notes": ["The slab was started in the crystal's magnetic order, and no other was tried at the face.", "The surface stress is rough: in our test on one face of a metal, it went from 0.8 to 1.9 N/m with the mesh and the thickness.", "The cut leaves half of one plane on each side, and a face that ends in a whole plane can have very different values.", "The slab is bare and stoichiometric. A learned potential (PET-OMat) chose its cut and starting positions, from which r²SCAN relaxed it, with its middle held. A reconstruction may have been missed, and no other thickness was tried."], "caution": "Some of these results are doubtful; see the notes after them.", "values": {"surface_energy_J_per_m2": 1.85, "work_function_eV": 4.01, "tensile_surface_stress_averaged_over_directions_N_per_m": 0.9, "outer_atoms_move_out_from_slab_middle_A": {"Rh": -0.08}}, "structure": {"cell": {"a": 5.289, "c": 3.977}, "sites": [["Sr", "1a", 0, 0, 0], ["Ni", "2c", "1/3", "2/3", 0], ["Rh", "3g", 0.5, 0, 0.5]], "relaxed_in": "r²SCAN", "starting_structure": "a calculated one from the Alexandria database", "slab": {"atoms": 48, "thickness_A": 12.0, "surface_cell": {"a": 6.62, "b": 9.99, "gamma": 76.2}}}, "ground_state": {"method": "r²SCAN", "program": "dft", "energy_above_hull_meV_per_atom": 58, "magnetic_order": "antiferromagnetic", "kind_of_order_is_decided_in_this_method": false}, "notes_on_the_results": {"notes": ["Those differ slightly, which adds to the error of any difference between the runs, and can by itself fail a check.", "The cut breaks 18.7 Ni–Rh (2.51 Å), 18.7 Sr–Rh (3.31 Å), 6.2 Ni–Ni (3.05 Å), 6.2 Rh–Rh (2.64 Å) and 6.2 Sr–Ni (3.05 Å) bonds per nm², for the two new faces together.", "Another cut of this face gives 1.82 J/m², as the mean of its two sides.", "Another cut of this face gives 1.83 J/m², as the mean of its two sides.", "The remaining notes are on the crystal's structure and ground state.", "The magnetic order is undecided, since the lowest states are too close to rank with confidence. DFT often gives a metal weak moments that the real one lacks, so this one's may not be real."]}, "run_times": {"this_property": ["The learned potential PET-OMat, first guess at the structure, which DFT may not use (6 atoms): 8 s on 4 vCPUs (Intel Xeon).", "The learned potential PET-OMat, screening and relaxations of candidate slabs, 3 runs (at most 96 atoms): from 33 s (1 face) to 3.0 min (12 faces) on 16 vCPUs (Intel Xeon), summing to 4.4 min.", "r²SCAN relaxation in a fixed cell, with its SCF unconverged, 3 runs (spin-polarised, cell with vacuum): from 16 min (18 atoms, 70 k-points, 2 steps) to 77 min (36 atoms, 28 k-points) on 16 vCPUs (Intel Xeon), summing to 2.6 h.", "r²SCAN relaxation in a fixed cell (18 atoms, 70 k-points, spin-polarised, cell with vacuum, 6 steps): 79 min on 16 vCPUs (Intel Xeon).", "r²SCAN relaxation in a fixed cell, 2 runs (spin-polarised, cell with vacuum): 1.8 h (36 atoms, 28 k-points, 4 steps) and 4.5 h (48 atoms, 24 k-points, 7 steps) on 32 vCPUs (Intel Xeon).", "r²SCAN single point, 9 runs (spin-polarised): from 78 s (6 atoms, 2,662 k-points) to 17 min (48 atoms, 54 k-points, cell with vacuum) on 16 vCPUs (Intel Xeon), summing to 54 min.", "r²SCAN single point, 2 runs (6 atoms, spin-polarised): 1.7 min (2,057 k-points) and 7.5 min (2,310 k-points) on 4 vCPUs (Intel Xeon).", "r²SCAN relaxation in a fixed cell, 3 runs (spin-polarised, cell with vacuum): from 1.8 min (18 atoms, 49 k-points, 4 steps) to 20 min (48 atoms, 24 k-points, 8 steps) on 16 vCPUs (Intel Xeon), summing to 26 min.", "Together these used 289 vCPU-hours.", "These runs were for 6 cuts of its faces together."]}}